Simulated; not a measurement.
{"formula": "K2TiF6", "space_group": "P-3m1", "property": "dielectric response", "method": {"name": "r²SCAN perturbation theory, at 0 K", "program": "dft", "known_error": "In our tests against measurements, in r²SCAN, electronic permittivities under 5, in transition metals' compounds, were typically 10% off (4 crystals), and static ones under 20 were 4% off (85, mostly measured at room temperature)."}, "notes": ["The indices and the reflectance, at normal incidence, hold well below the gap and above the vibrations, and the polarisability is by Clausius and Mossotti's relation. A single permittivity is a mean over directions, and the single index and the reflectance follow from the mean electronic permittivity. The principal indices are listed lowest first, and the birefringence is their spread.", "Tensors have x along a and y in the plane of a and b, and a Born tensor is that of the atom at its site's listed position, with a row for each direction of the field.", "The listed frequencies are harmonic, at Γ and transverse, with each degenerate set given once. Stability away from Γ wasn't calculated.", "The remaining notes are on the crystal's structure and ground state.", "The gap of a halide in r²SCAN is typically 25 to 35% too narrow, by our tests."], "values": {"static_permittivity": 7.79, "electronic_permittivity": 2.24, "ionic_permittivity": 5.55, "refractive_index": 1.5, "principal_refractive_indices": [1.487, 1.503, 1.503], "birefringence": 0.017, "reflectance_below_the_gap": 0.04, "electronic_polarisability_Å3_per_formula_unit": 9.06, "static_permittivity_tensor": [[7.66, 0, 0], [0, 7.66, 0], [0, 0, 8.06]], "electronic_permittivity_tensor": [[2.26, 0, 0], [0, 2.26, 0], [0, 0, 2.21]], "born_charges_e": [{"site": "K", "mean": 1.24, "tensor": [[1.26, 0, 0], [0, 1.26, 0], [0, 0, 1.21]]}, {"site": "Ti", "mean": 4.2, "tensor": [[4.26, 0, 0], [0, 4.26, 0], [0, 0, 4.1]]}, {"site": "F", "mean": -1.12, "tensor": [[-1.33, 0.34, 0.47], [0.34, -0.93, -0.27], [0.48, -0.28, -1.09]]}], "infrared_active_frequencies_cm-1": [105, 125, 178, 253, 295, 556, 570], "permittivity_that_each_adds": [1.5, 2.88, 0.0, 0.18, 0.15, 0.28, 0.57], "other_optical_frequencies_cm-1": [60, 85, 106, 131, 184, 286, 297, 467, 605], "highest_polar_longitudinal_frequency_cm-1": 678}, "measured": ["The measured highest Raman-active phonon that isn't an LO mode is 614 cm⁻¹, at room temperature, by Raman spectroscopy (Parker et al., Inorganic Chemistry, 2022).", "The measured refractive index is 1.456, for light polarised along c, on a powder (Swanson et al., NBS Circular 539, 1957).", "The measured refractive index is 1.476, for light polarised in the basal plane, on a powder (Swanson et al., NBS Circular 539, 1957).", "A measured frequency includes anharmonicity, which a harmonic one leaves out, and a mode that the measurement doesn't see can lie higher.", "An index that is measured with visible or near-infrared light lies above its long-wavelength limit, and the more so the nearer the light is to the gap.", "Measured: highest zone-centre phonon 614 cm⁻¹ (trigonal, powder, Raman and INS).", "Measured: refractive index 1.475 (at 589 nm)."], "structure": {"cell": {"a": 5.7, "c": 4.603}, "sites": [["K", "2d", "1/3", "2/3", 0.2998], ["Ti", "1a", 0, 0, 0], ["F", "6i", 0.1576, 0.8424, 0.7735]], "relaxed_in": "r²SCAN", "starting_structure": "a measured one from the Crystallography Open Database"}, "ground_state": {"method": "r²SCAN", "program": "dft", "energy_above_hull_meV_per_atom": 0, "magnetic_order": "none"}, "notes_on_the_results": {"notes": ["Of the 5.55 that the ions add to the mean permittivity, 2.88 comes from the vibration at 125 cm⁻¹ (kinetic energy 66% K and 30% F), 1.50 from that at 105 cm⁻¹ (67% K and 26% F) and 0.57 from that at 570 cm⁻¹ (53% F and 46% Ti). The polar vibrations' mean frequency, weighted by what each adds and taken over inverse squares, is 130 cm⁻¹.", "The lowest optical vibration's kinetic energy is 100% F, and the highest one's 100% F.", "The structure's symmetry forbids piezoelectricity."]}, "run_times": {"this_property": ["r²SCAN DFPT Γ-point phonons, permittivity and Born charges with their ground state (9 atoms, 80 k-points, further k-points of its own for the field's response): 14 s on 16 vCPUs (AMD EPYC)."]}}